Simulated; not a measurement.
{"title": "Br₂ breaking the Ge–Ge back bond of (*Ge)₃GeBr, on Ge(111), with one Br on each top Ge atom", "sort": "cleavage of a back bond", "process": "chemical etching, by neutral molecules or atoms in a vacuum, with no ions, light or solvent", "equation": "(*Ge)₃GeBr + Br₂(g) → (*Ge)₂GeBr₂ + *GeBr", "notation": "A star marks an atom that is bound to the rest of the solid, a dot a dangling bond, and (g) one molecule or atom in the gas.", "surface": "Ge(111), with one Br on each top Ge atom. It was made from the H-ended face, with Br in place of each H.", "molecules": ["Br₂, bromine"], "series": [{"series": "A molecule breaks one of a surface atom's bonds (the proton's relay: none; the surface: Ge(111), with one Br on each top Ge atom; the site: 1; the bond: to *Ge (a back bond); the atom's end groups: Br; the atom's bonds to the solid: 3)", "what_changes": "the etchant", "here": "Br₂"}, {"series": "A molecule breaks one of a surface atom's bonds (the etchant: Br₂; the proton's relay: none; the atom's end groups: Br; the atom's bonds to the solid: 3; the kind of bond: one to the solid)", "what_changes": "the surface and its site, and where an atom has unlike bonds the one that breaks", "here": "Ge(111), with one Br on each top Ge atom; site 1; (*Ge)₃GeBr; bond to *Ge (a back bond)"}, {"series": "A molecule breaks one of a surface atom's bonds (the etchant: Br₂; the proton's relay: none; the surface: Ge(111), with one Br on each top Ge atom; the site: 1; the atom's end groups at first: Br; the kind of bond: one to the solid; the earlier steps' gas: Br₂)", "what_changes": "the number of earlier steps on that atom", "here": "0, (*Ge)₃GeBr, bond to *Ge (a back bond)"}, {"series": "A molecule breaks one of a surface atom's bonds (the etchant: X₂; the proton's relay: none; the surface: Ge(111), with one X on each top Ge atom; the site: 1; the bond: to *Ge (a back bond); the atom's end groups: X; the atom's bonds to the solid: 3)", "what_changes": "the halogen X", "here": "Br"}], "method": {"slab": "The slab was cut from the bulk crystal, with 3 bilayers and an H-capped back. The lowest bilayer and its H are held. For this record DFT relaxed all but the 27 held atoms of the slab's 72 (Ge₅₄H₉Br₉), in a periodic cell of 12.00 by 12.00 Å at 120° (1.25 nm²) that is 27.5 Å high. The cell's sides and the held atoms' places were set beforehand, with our DFT code, another plane-wave PAW code.", "dft": "Plane-wave PAW DFT in VASP 6.6.1, with a cutoff of 500 eV, a 2×2 mesh of k-points shifted from Γ by 0.5 and 0.5 of a step, Gaussian smearing of 0.01 eV and a dipole correction. Each gas is one molecule in a box, at the same cutoff. The PAW datasets are VASP's Br_GW, Ge_GW, Ge_d and H_GW, whose projectors are applied in real space on slabs. Of an element's two, the one with the d shell as valence is for its atoms in the bonds that the search named, those that leave, those bound to N, O or F before the step, and a gas's. Structures were converged on r²SCAN+rVV10's own forces, to 0.03 eV/Å unless a doubt says otherwise, by our optimiser, in which a learned potential only chooses the next point. Each energy is then a single point from a fresh start, with its total moment held at a whole number. Where a closed shell on a slab had orbitals that polarise easily, or a narrow gap, a start with opposed moments was tried too, and a triplet if that won, if the gap was narrow or, in r²SCAN+rVV10, if one atom had filled and empty levels close together. A molecule with a small gap was tried at other total moments. Other methods began from r²SCAN+rVV10's moments, and on a slab kept an open shell's total. The lowest state is given, and that search can miss a lower one. The values in HSE06-D3(BJ), rev-vdW-DF2 and RPBE are such single points on r²SCAN+rVV10's structures, and not those methods' own minima or saddles. RPBE has no dispersion term, so can put a state that dispersion binds, as it does a large adsorbed molecule, far too high. Short launches in RPBE start each run, seed its spins, and print the charges of r²SCAN+rVV10's orbitals, which they then hold still. Their energies and forces, of which VASP can warn, aren't used. HSE06's exact exchange is on VASP's coarser grid (PRECFOCK = Fast), which by an estimate puts about 1% of such cases off by 0.02 to 0.05 eV, or over 10% of a small value.", "search": "Paths were searched with the potential PET-MAD (PET-MAD-S 1.6, learned from r²SCAN without spin), with D3(BJ) added. From 3 choices of reacting atoms it relaxed 80 poses with the bonds half made, tried to climb from 16 of them to saddles, and drove the bonds from 26 other starts, and found 0 paths. A path, or another reaction altogether, may exist. Beside those counts, a second search from 33 new starts, with another learned potential, offered DFT no further path. Paths that begin after some other reaction were refused. That was so for 14 of the first search's tries, so another reaction may come first. Products with no other broken bond were also sought from every side of the bond. A further try sought open lines along which to lead the etchant to the bond, but none looked promising in PET-MAD, so DFT followed none.", "zero_point_terms": "They are harmonic, from the vibrations of 10 atoms at and around the reacting bonds, with all the others held. DFT's are from central differences of 0.03 Å, which soften the turning of an X–H, so that a free H₂'s or HF's reads up to about 200i cm⁻¹. "}, "known_errors": ["Where 17 saddles from the same search were set against experiments, mostly for small molecules on silicon and metals, r²SCAN+rVV10's energy from the gas was off by 0.38 eV on average (70% of their mean size), and too low in 16. Against seven measured activation energies of eliminations from silanes, halodisilanes and germanes in the gas, r²SCAN+rVV10 with zero-point terms was off by 0.18 eV on average (8%), and missed our mark on the changes between like reactions (0.28 eV off, or about 100% of their mean size). On those molecules ωB97M-V (7%) and CCSD(T) (5%) met our marks. The highest step of one atom's removal didn't predict the measured activation energies of eight whole etches of Si and SiO₂, and missed our mark. Three of those, all by halogens or their atoms, had a stage for which no path to a stable product was found, and the other five were off by 0.8 eV on average (about 80%). These checks, and any counts of repeated searches, are from calculations in our DFT code, another code. The quickest 26 of 28 steps that were searched afresh in both codes had the same sort of outcome, though in one a search found only a part of the path. Their r²SCAN+rVV10 barriers and other energies differed by a mean 0.018 eV (under 2%), and by at most 0.05 eV but for two reaction energies (0.13 and 0.28 eV), whose searches probably found different products. The other 2 weren't compared.", "In a random 44 steps with a whole barrier, a harder search from another seed moved that by a mean 0.04 eV (3%), and lowered no highest saddle by over 0.05 eV, but in two it found only a barrier 0.3 or 0.5 eV (5 or 48%) higher. Of eight with a partial or stray path, it lowered one by 1.05 eV (75% of those barriers' mean). Of 11 with no barrier, it gave a saddle in one. ", "Energies are electronic ones, extrapolated to no smearing, with no zero-point, thermal or entropy terms and no spin–orbit coupling. They hold for this slab and coverage, and the slab's size wasn't varied for this case."], "doubts": ["In this step both of the molecule's halves form new bonds. A step in which one atom is taken and the rest escapes as a radical wasn't searched, and may be easier.", "Some of these results are doubtful; see the notes after them."], "reacting_bonds": {"mechanism_searched": "The reacting Ge atom gains Br, and the Ge atom from which it parts gains Br.", "where_the_product's_search_began": "directly", "bonds_to_form": ["Ge46–Br73", "Ge39–Br74"], "bonds_to_break": ["Br73–Br74", "Ge46–Ge39"]}, "outcome": "No path for this step was found, so the barrier is unknown. The search ended thus: “The search with the potential found no path.” The product is the lowest that a separate search with the potential found, relaxed by DFT.", "values": [{"quantity": "barrier", "definition": "No path was found.", "eV": null}, {"quantity": "reaction energy, with further reactions", "definition": "The energy of the surface after the step less that of the reactants apart. It's negative where the step releases energy. It isn't that of the equation as written, since other bonds have changed too (in the surface after the step, Ge37–Ge46 and Ge40–Ge46 parted).", "eV": {"r²SCAN+rVV10": 0.44, "HSE06-D3(BJ)": 0.66, "rev-vdW-DF2": -0.2, "RPBE": 0.17}, "agreement": "The slab's 3 methods with dispersion disagree on the sign, and span 0.86 eV, or 195% of r²SCAN+rVV10's value. RPBE, without dispersion, has the same sign as r²SCAN+rVV10.", "zero_point_term_to_add_eV": {"r²SCAN+rVV10": -0.03}}], "states": {"about": "All of these are r²SCAN+rVV10's, unless a key names another method. An atom's number is its place in the cell, and a bonded neighbour is any atom within about 1.3 times the sum of the covalent radii, which at a saddle can be a mere contact. Energies count from the surface before the step, with any arriving gas far away. A slab's gap and edges are those of the whole thin slab at its k-points, surface states and underside included, so they aren't the material's own. Those points omit Γ, so they can overstate even the slab's gap, and serve only to compare states. Where a molecule has no bound empty level, its LUMO is a state of its box. The dipole is the whole cell's, and is positive where its positive end is on top. Bader's charges are left out where their basins were doubtful, and on a slab with covalent bonds between like atoms, where their signs can mislead. Hirshfeld's are on another scale, and are usually several times smaller. ", "in_order": [{"state": "the surface before the step", "is": "a minimum", "lengths_Å": {"Ge46–Ge39": 2.44}, "bonded_neighbours_Å": {"Ge39": "Ge46 2.44, Ge54 2.44, Ge48 2.44, Ge30 2.45", "Ge46": "Br64 2.31, Ge40 2.44, Ge39 2.44, Ge37 2.44"}, "hirshfeld_charges_e": {"Ge39": -0.01, "Ge46": 0.09}, "gap_eV": {"r²SCAN+rVV10": 1.31, "HSE06-D3(BJ)": 1.68}, "band_edges_from_the_vacuum_eV": {"r²SCAN+rVV10": {"highest_filled": -5.82, "lowest_empty": -4.51}, "HSE06-D3(BJ)": {"highest_filled": -6.07, "lowest_empty": -4.39}}, "dipole_e_Å": -0.88}, {"state": "the arriving gas", "is": "a molecule of Br₂", "lengths_Å": {"Br73–Br74": 2.29}, "bonded_neighbours_Å": {"Br73": "Br74 2.29", "Br74": "Br73 2.29"}, "hirshfeld_charges_e": {"Br73": 0.0, "Br74": 0.0}, "homo_lumo_gap_eV": {"r²SCAN+rVV10": 2.64, "HSE06-D3(BJ)": 3.7}}, {"state": "the surface after the step", "is": "a minimum", "energy_eV": 0.44, "lengths_Å": {"Ge46–Br73": 2.36, "Ge39–Br74": 2.4, "Br73–Br74": 5.51, "Ge46–Ge39": 6.16}, "bonded_neighbours_Å": {"Ge39": "Br74 2.40, Ge48 2.44, Ge54 2.45, Ge30 2.54", "Ge46": "Br73 2.36, Br64 2.36", "Br73": "Ge46 2.36", "Br74": "Ge39 2.40"}, "hirshfeld_charges_e": {"Ge39": 0.07, "Ge46": 0.23, "Br73": -0.17, "Br74": -0.04}, "gap_eV": {"r²SCAN+rVV10": 0.38, "HSE06-D3(BJ)": 0.61}, "band_edges_from_the_vacuum_eV": {"r²SCAN+rVV10": {"highest_filled": -6.45, "lowest_empty": -6.07}, "HSE06-D3(BJ)": {"highest_filled": -6.7, "lowest_empty": -6.09}}, "dipole_e_Å": -1.26, "other_bonds_since_the_reactants": "Ge37–Ge46 and Ge40–Ge46 parted"}]}, "structures": {"about": "Positions in Å of the reacting groups and the atoms that hold them, with the vacuum along +z. The minima and saddles are r²SCAN+rVV10's. The slab is periodic in its plane, so two bonded atoms may be printed a cell apart.", "the surface before the step": "Ge30 4.00 4.62 11.62; Ge37 2.00 8.09 14.07; Ge39 4.00 4.63 14.07; Ge40 6.00 8.09 14.07; Ge46 4.00 6.93 14.86; Ge48 6.00 3.47 14.85; Ge54 2.00 3.47 14.86; Br64 4.01 6.93 17.17", "the surface after the step": "Ge30 4.01 4.69 11.73; Ge37 2.47 8.01 14.00; Ge39 4.02 4.35 14.25; Ge40 5.58 8.02 14.03; Ge46 4.83 8.20 18.99; Ge48 6.10 3.24 14.89; Ge54 1.94 3.26 14.90; Br64 3.62 9.77 20.28; Br73 6.81 8.14 20.28; Br74 4.07 5.98 16.02"}, "notes_on_the_results": {"doubts": ["By the surface after the step, Ge37–Ge46 and Ge40–Ge46 parted too. The equation doesn't show that, and the energies include it."]}, "run_times": ["search for the step's paths with the learned potential PET-MAD and D3(BJ), 2 runs (74 atoms): 1,429 to 3,433 s each on 16 vCPUs (AMD EPYC).", "starts for a second search with the learned potential PET-MAD and D3(BJ), 2 runs (74 atoms): 205 to 277 s each on 8 vCPUs (AMD EPYC).", "searches for saddles and their ends with a learned potential, and not DFT, 2 runs (74 atoms): 114 to 321 s each on one shared H100.", "search for the lowest product with the learned potential PET-MAD and D3(BJ) (74 atoms): 246 s on 16 vCPUs (AMD EPYC).", "single points of a molecule or a capped cluster in HSE06-D3(BJ), ωB97M-V, r²SCAN+rVV10, in a triple-zeta basis, in PySCF, 4 runs (17 to 19 atoms): 166 to 394 s each on 16 vCPUs (AMD EPYC).", "single points of a molecule or a capped cluster in HSE06-D3(BJ), ωB97M-V, r²SCAN+rVV10, in a triple-zeta basis, in PySCF (2 atoms): 13 s on 8 vCPUs (Intel Xeon).", "search for open lines to the bond with the learned potential PET-MAD and D3(BJ) (74 atoms): 309 s on 16 vCPUs (AMD EPYC).", "search for an intact product with the learned potential PET-MAD and D3(BJ) (74 atoms): 402 s on 16 vCPUs (AMD EPYC)."]}